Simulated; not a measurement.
{"subject": "Segregation of O as an interstitial to the coincidence interface of NiAl(110) with two sheets of graphene", "series": ["Guests as interstitials at the coincidence interface of NiAl(110) with two sheets of graphene, in which the guest changes", "O as an interstitial at the interfaces of NiAl (CsCl type), in which the other material or the faces that meet changes"], "method": "Plane-wave PAW r²SCAN+rVV10, at a cutoff of 540 eV, with no spin–orbit coupling, zero-point energy or entropy. The periodic cell has 188 sites and one guest for every 1.04 nm² of the interface, 8.6 Å from its images. Its size is fixed, and its second interface, whose atoms are held, is 13.7 Å away across the NiAl. The learned potential PET-MAD proposed forms at the interface from 66 starts. r²SCAN+rVV10 relaxed 10 of those forms, mostly the likeliest to be lowest. The perfect crystal, in a cell of 128 sites, was searched likewise. Throughout, the perfect crystal included, the guest is an added atom. It may prefer another sort of site, which isn't compared here. A guest beside a vacancy wasn't tried, and a large one may lie lower there. Nor was it tried on the sites of the C or inside that, where it may lie lower. Relaxations ran to 0.015 eV/Å, looser than the program's default, on 5 k-points with a Gaussian smearing of 0.25 eV. Each energy is a single point on 29 k-points, at a smearing of 0.15 eV, with a search for lower electronic states, extrapolated to no smearing. In those the program solves a few k-points and interpolates to the rest, which isn't its default, and the search's trials take a coarser mesh. The other cells' meshes are about as dense. The other methods are such single points on r²SCAN+rVV10's lowest structures, scaled to their own volume of NiAl: rev-vdW-DF2 (510 eV, lengths × 1.0083) and RPBE+D4 (510 eV, lengths × 0.9979). Neighbours are an element's atoms up to 1.25 times as far as its nearest. A segregation energy is a form's energy less that of the guest's lowest form in the perfect crystal, so a negative one means that the interface binds it. Whether the guest would dissolve or precipitate isn't tested.", "known_errors": "In our tests on 6 cases at interfaces, twice the area moved the lowest segregation energy by 0.04 eV on average (8% of the mean size, and at most 0.11 eV), and the change in the work of separation by 0.07 eV on average (8% of the mean size, and at most 0.18 eV). Harder searches on other potentials found a form over 0.05 eV lower, in the bulk or at the interface, in none of 20 random cases, and on the faces in 4 of 20. None of those tests had a compound wire or SiO2. An added guest in a conducting compound has many forms. ", "lab_check": "Too few measurements could be compared to pass or fail our segregation energies at interfaces. Against the only one, a loosely measured enthalpy at Al's interface with Al₂O₃, r²SCAN bound the guest too weakly, by 57% of the measured size.", "clean_interface": {"method": "r²SCAN+rVV10", "surface_cells_of_wire_and_partner": [9, 20], "angle_between_their_shortest_lattice_vectors_deg": 30.0, "wire_strain_percent": 0, "partner_principal_strains_percent": [0.8, -1.2], "wire_thickness_A": 13.7, "partner_thickness_A": 7.0, "wire_atoms_in_a_full_layer": 18, "wire_atoms_added_at_the_interface": 0, "wires_outer_layers": [{"atoms": 18, "spacing_from_the_partners_first_layer_A": 3.64}], "pairs_across_the_interface": {"Al-C": {"shortest_A": 3.58}, "Ni-C": {"shortest_A": 3.73}}, "work_of_separation_J_m2": 0.39, "work_of_parting_one_layer_within_the_wire_J_m2": 4.08, "found_by": "learned potentials' searches over translations and the number of the wire's formula units, with the lowest forms relaxed in r²SCAN+rVV10. The orientation and termination were chosen, and the interface was kept sharp."}, "in_the_perfect_crystal": [{"form": "interstitial", "r²SCAN+rVV10": {"nearest_site_of_the_clean_cell_A": 1.56, "guest_to_neighbours_A": {"Al": [1.78, 1.78], "Ni": [1.91, 1.91]}, "guest_Voronoi_volume_A3": 8.3, "largest_move_of_the_host_A": 0.35, "guest_Bader_charge_e": -1.6}}], "at_the_interface": [{"form": "interstitial, 0.8 Å from the plane", "such_places_per_nm2": 1.92, "r²SCAN+rVV10": {"nearest_site_of_the_clean_cell_A": 1.79, "guest_to_neighbours_A": {"Al": [1.8, 1.8], "Ni": [1.95]}, "guest_Voronoi_volume_A3": 13.1, "largest_move_of_the_host_A": 0.14, "guest_Bader_charge_e": -1.58, "segregation_energy_eV": -2.62}}, {"form": "interstitial, 0.8 Å from the plane", "such_places_per_nm2": 1.92, "r²SCAN+rVV10": {"nearest_site_of_the_clean_cell_A": 1.79, "guest_to_neighbours_A": {"Al": [1.8, 1.8], "Ni": [1.95]}, "guest_Voronoi_volume_A3": 13.3, "largest_move_of_the_host_A": 0.15, "guest_Bader_charge_e": -1.58, "segregation_energy_eV": -2.62}}, {"form": "interstitial, 0.8 Å from the plane", "such_places_per_nm2": 1.92, "r²SCAN+rVV10": {"nearest_site_of_the_clean_cell_A": 1.79, "guest_to_neighbours_A": {"Al": [1.79, 1.8], "Ni": [1.95]}, "guest_Voronoi_volume_A3": 13.4, "largest_move_of_the_host_A": 0.15, "guest_Bader_charge_e": -1.58, "segregation_energy_eV": -2.62}}, {"form": "interstitial, 0.8 Å from the plane", "such_places_per_nm2": 1.92, "r²SCAN+rVV10": {"nearest_site_of_the_clean_cell_A": 1.79, "guest_to_neighbours_A": {"Al": [1.8, 1.8], "Ni": [1.94]}, "guest_Voronoi_volume_A3": 13.2, "largest_move_of_the_host_A": 0.16, "guest_Bader_charge_e": -1.58, "segregation_energy_eV": -2.62}}, {"form": "interstitial, 0.8 Å from the plane", "such_places_per_nm2": 1.92, "r²SCAN+rVV10": {"nearest_site_of_the_clean_cell_A": 1.78, "guest_to_neighbours_A": {"Al": [1.79, 1.8], "Ni": [1.95]}, "guest_Voronoi_volume_A3": 13.3, "largest_move_of_the_host_A": 0.14, "guest_Bader_charge_e": -1.58, "segregation_energy_eV": -2.61}}, {"form": "interstitial, 0.8 Å from the plane", "such_places_per_nm2": 1.92, "r²SCAN+rVV10": {"nearest_site_of_the_clean_cell_A": 1.79, "guest_to_neighbours_A": {"Al": [1.79, 1.8], "Ni": [1.95]}, "guest_Voronoi_volume_A3": 13.4, "largest_move_of_the_host_A": 0.15, "guest_Bader_charge_e": -1.58, "segregation_energy_eV": -2.61}}], "lowest_form": {"segregation_energy_eV": {"r²SCAN+rVV10": -2.62, "rev-vdW-DF2": -2.29, "RPBE+D4": -2.66}, "agreement": "The methods agree on the sign. In r²SCAN+rVV10, rev-vdW-DF2 and RPBE+D4 the interface binds the guest. They span 0.37 eV, or 14% of the largest."}, "cohesion": {"method": "The cell is parted between its two materials by 13 Å of vacuum, with a dipole correction, and relaxed. The change in the work of separation is the guest's energy on the faces less that in its lowest form at the interface (Rice and Wang's measure), so a positive one strengthens it and a negative one embrittles it. This is ideal brittle parting, with no plasticity, and it matters only as far as the guest gathers there. r²SCAN+rVV10 relaxed 4 of the potential's forms on the faces. The two materials stay joined at the cell's second interface.", "lab_check": "This sort missed its lab check, of the sign of a guest's effect on adhesion. With the guest in the lowest form that counted on either face, r²SCAN (in some cases r²SCAN+rVV10) had the right sign in 12 of 13 cases where it lowers a measured adhesion, and in 6 of 11 where it raises one (3 of 11 before we found values on oxides' faces unsound, and stopped counting them). With the guest kept on the wire's face those were 9 of 13 and 9 of 11. Most of the measurements are loose, and a bare face can be far more reactive than a real one.", "with_the_guest_on_the_face_of_the_wire": {"form": "added, 1.0 Å beyond the outermost plane of the face of NiAl", "r²SCAN+rVV10": {"guest_to_neighbours_A": {"Al": [1.8, 1.8], "Ni": [1.96]}, "largest_move_of_the_host_A": 0.14, "guest_Bader_charge_e": -1.57, "change_in_work_function_eV": 0.04, "segregation_energy_eV": -2.65}, "change_in_work_of_separation_eV_per_guest": {"r²SCAN+rVV10": -0.03, "rev-vdW-DF2": -0.05, "RPBE+D4": -0.06}, "at_this_coverage": {"r²SCAN+rVV10": {"J_m2": 0.0, "percent_of_the_clean_work": -1.2}}, "agreement": "In RPBE+D4 it lowers the work of separation of the interface. In r²SCAN+rVV10 and rev-vdW-DF2 the value is within 0.05 eV of zero. They span 0.03 eV, or 50% of the largest."}, "with_the_guest_on_the_face_of_the_other_material": {"form": "added, 1.7 Å beyond the outermost plane of the face of C", "r²SCAN+rVV10": {"guest_to_neighbours_A": {"C": [1.45, 1.45]}, "largest_move_of_the_host_A": 0.49, "guest_Bader_charge_e": -0.86, "change_in_work_function_eV": 0.37, "segregation_energy_eV": 1.61}, "change_in_work_of_separation_eV_per_guest": {"r²SCAN+rVV10": 4.23, "rev-vdW-DF2": 3.99, "RPBE+D4": 4.01}, "at_this_coverage": {"r²SCAN+rVV10": {"J_m2": 0.65, "percent_of_the_clean_work": 167.2}}, "agreement": "The methods agree on the sign. In r²SCAN+rVV10, rev-vdW-DF2 and RPBE+D4 it raises the work of this parting, which isn't the easiest. They span 0.24 eV, or 6% of the largest."}}, "structure": {"about": "The lowest form at the interface, relaxed in r²SCAN+rVV10, in Å, from the guest outwards. The interface is normal to z.", "cell": [[8.573, 0.0, 0.0], [0.0, 12.123, 0.0], [-4.121, 0.0, 20.717]], "atoms": "O 0.00 0.00 0.00; Al -1.45 0.57 -0.89; Al 1.45 0.57 -0.89; Ni 0.00 -1.62 -1.09; Ni 0.00 2.67 -1.17; C 0.67 -1.11 2.69; C -0.75 -1.11 2.69; C 1.39 0.11 2.69; C 0.67 1.32 2.68; C -1.47 0.11 2.69; C -0.75 1.32 2.68; Ni 0.00 0.57 -3.08; Ni 2.91 -1.49 -1.15; Ni -2.91 -1.49 -1.15; Al -1.43 -1.47 -3.02; Al 1.43 -1.47 -3.02; C 1.39 -2.32 2.66; C -1.47 -2.32 2.66; C 2.81 0.11 2.67; C 1.39 2.53 2.66; C -2.90 0.11 2.67; Al -1.46 -3.54 -0.94; Al 1.46 -3.54 -0.95; C -1.47 2.53 2.65; Ni -2.86 2.57 -1.12; Ni 2.86 2.57 -1.11; Ni -2.84 0.54 -3.01; Ni 2.84 0.54 -3.01; Al -1.43 2.58 -3.04; Al 1.43 2.58 -3.04; Al 4.29 0.54 -0.89; C 0.67 -3.53 2.64; C -0.75 -3.53 2.64; C 2.81 -2.32 2.65; C -2.90 -2.32 2.65; C 3.53 -1.11 2.67; Ni 0.00 -3.47 -3.00; C 3.53 1.32 2.66; C 2.81 2.53 2.65; C 0.67 3.74 2.63; C -3.62 -1.11 2.66; C -0.75 3.74 2.63; C -2.90 2.53 2.65; C -3.62 1.32 2.66; Al 1.44 4.60 -0.94; Al -1.44 4.60 -0.94; Ni 0.00 -1.46 -5.04; Al -1.44 0.56 -5.06; Al 1.44 0.56 -5.06; Ni -2.87 -3.49 -3.06; Ni 2.88 -3.49 -3.06; Al 4.29 -1.47 -3.07; Ni 0.00 4.61 -3.08; C 1.39 -4.74 2.62; C -1.47 -4.74 2.62; Al 4.29 -3.52 -0.92; Ni 0.00 -5.53 -1.12; C 3.53 -3.53 2.63; Ni 0.00 2.58 -5.07; C -3.62 -3.53 2.63; C 1.39 4.95 2.62; C 3.53 3.74 2.63; C -1.47 4.95 2.62; C -3.62 3.74 2.63; Al 4.29 2.56 -3.03; C -0.06 0.14 5.96; Ni -2.85 -1.47 -5.05; Ni 2.85 -1.47 -5.05; C 2.81 -4.74 2.62; C -0.77 -1.07 5.96; C 1.37 0.14 5.97; C -2.90 -4.74 2.62; C -0.77 1.35 5.96; Ni 2.86 4.59 -3.06; Ni -2.86 4.59 -3.06; C 2.81 4.95 2.62; Al -1.42 -3.49 -5.05; Al 1.42 -3.49 -5.05; C -2.90 4.95 2.62; Ni -2.87 -5.53 -1.13; Ni 2.88 -5.53 -1.13; Al 4.29 4.58 -0.94; Ni 2.86 2.57 -5.04; Ni -2.86 2.57 -5.04; C -0.06 -2.28 5.97; C 2.09 -1.07 5.97; C -2.20 -1.07 5.96; Al -1.43 -5.51 -3.04; Al 1.43 -5.51 -3.04; C 2.09 1.35 5.96; C -0.06 2.57 5.97; C -2.20 1.35 5.96; C 1.37 -2.28 5.97; C 0.67 -5.96 2.62; C -0.75 -5.96 2.62; C 1.37 2.57 5.96; C -2.92 0.14 5.96; Al 4.29 0.55 -5.05; C -0.77 -3.49 5.97; Al -1.43 4.60 -5.07; Al 1.43 4.60 -5.07; C -2.92 -2.28 5.97; C -0.77 3.78 5.96; Ni 0.00 0.55 -7.09; C -2.92 2.57 5.96; C 2.09 -3.49 5.97; C -2.20 -3.49 5.96; C 2.09 3.78 5.96; Al -1.43 -1.47 -7.07; Al 1.43 -1.47 -7.07; C -4.34 0.14 5.96; C -2.20 3.78 5.96; C 3.53 -5.96 2.62; C -3.62 -5.96 2.62; Ni 0.00 -5.50 -5.04; Al 4.29 -3.49 -5.08; C -0.06 -4.71 5.97; Al 4.29 -5.52 -3.05; Ni -2.86 0.55 -7.09; Ni 2.86 0.55 -7.09; Al -1.44 2.57 -7.08; Al 1.44 2.57 -7.08; C 1.37 -4.71 5.97; C -4.34 -2.28 5.97; C -0.06 4.99 5.96; C -4.34 2.57 5.96; C -5.06 -1.07 5.97; C 1.37 4.99 5.97; Ni 0.00 -3.50 -7.08; C -5.06 1.35 5.96; Ni -2.86 -5.51 -5.05; Ni 2.86 -5.51 -5.05; Al 4.29 4.59 -5.07; C -2.92 -4.71 5.97; C -2.92 4.99 5.96; Al 4.29 -1.47 -7.07; Ni -2.85 -3.49 -7.09; Ni 2.85 -3.49 -7.09; C -0.77 -5.92 5.96; Ni 0.00 4.57 -7.10; C -5.06 -3.49 5.97; C 2.09 -5.92 5.97; Al 4.29 2.57 -7.07; C -5.06 3.78 5.96; C -2.20 -5.92 5.96; C -4.34 -4.71 5.97; C -4.34 4.99 5.96; Ni -2.86 4.59 -7.10; Ni 2.86 4.59 -7.10; Al -1.42 -5.51 -7.07; Al 1.43 -5.51 -7.07; Ni 0.00 -1.47 -9.08; Al 1.43 0.55 -9.11; Al -1.43 0.55 -9.11; Ni 0.00 2.56 -9.08; Al 0.17 -1.48 9.52; Ni 2.86 -1.47 -9.08; Ni -1.26 0.55 9.70; C -5.06 -5.92 5.97; Ni 1.59 0.55 9.70; Al -1.43 -3.50 -9.10; Al 1.43 -3.50 -9.11; Al 0.17 2.57 9.52; Ni 2.86 2.57 -9.09; Al 4.29 -5.51 -7.08; Al -2.69 -1.47 9.52; Al 4.29 0.55 -9.11; Al -2.69 2.57 9.52; Al 1.43 4.59 -9.11; Al -1.43 4.59 -9.11; Ni -1.26 -3.49 9.70; Ni 1.60 -3.49 9.70; Ni -4.12 0.55 9.70; Ni 0.00 -5.52 -9.08; Al 4.29 -3.49 -9.11; Ni -1.26 4.59 9.70; Ni 5.72 -1.47 -9.08; Ni 1.59 4.59 9.70; Al 0.17 -5.51 9.52; Ni 2.86 -5.51 -9.08; Ni 5.71 2.57 -9.09; Al 4.29 4.59 -9.11; Ni -4.12 -3.49 9.70; Al -5.55 -1.47 9.52; Al -5.55 2.57 9.52; Al -2.69 -5.51 9.52; Ni -4.12 4.59 9.70; Ni 5.72 -5.51 -9.08; Al -5.55 -5.52 9.52"}, "run_times": ["r²SCAN+rVV10 stresses of the perfect crystal, for its lattice, in the DFT code (2 atoms): 11 s on 16 vCPUs (AMD EPYC).", "relaxations with the learned potential PET-MAD, which propose the guest's sites, 4 runs (128 to 188 atoms): 224 to 511 s each on 16 vCPUs (AMD EPYC, Intel Xeon).", "r²SCAN+rVV10 relaxation, 15 runs (128 to 189 atoms): 139 to 3,101 s each on 8 vCPUs (AMD EPYC, Intel Xeon).", "r²SCAN+rVV10 single point, with a search for lower electronic states, in the DFT code, 12 runs (128 to 189 atoms): 229 to 3,530 s each on 16 vCPUs (AMD EPYC, Intel Xeon).", "rev-vdW-DF2 stresses of the perfect crystal, for its lattice, in the DFT code (2 atoms): 11 s on 16 vCPUs (AMD EPYC).", "rev-vdW-DF2 single point, with a search for lower electronic states, in the DFT code, 7 runs (128 to 189 atoms): 90 to 1,242 s each on 16 vCPUs (AMD EPYC, AMD EPYC 9755, Intel Xeon).", "RPBE+D4 stresses of the perfect crystal, for its lattice, in the DFT code (2 atoms): 8 s on 16 vCPUs (AMD EPYC).", "RPBE+D4 single point, with a search for lower electronic states, in the DFT code, 7 runs (128 to 189 atoms): 89 to 1,225 s each on 16 vCPUs (AMD EPYC, Intel Xeon).", "r²SCAN+rVV10 relaxation, 7 runs (188 to 189 atoms): 236 to 1,612 s each on 16 vCPUs (AMD EPYC, Intel Xeon)."]}